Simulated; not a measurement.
{"material": "amorphous Ag₂₃Sb₂₃Se₂₇Te₂₇", "family": "infrared chalcogenide glasses", "design": {"base": "Se", "second": "Te", "second_percent": 27, "third": "Sb", "third_percent": 23, "fourth": "Ag", "fourth_percent": 23}, "nominal_atomic_percent": {"Ag": 23.0, "Sb": 23.0, "Se": 27.0, "Te": 27.0}, "method": "One cell of this glass, which learned potentials quenched from the melt and DFT then relaxed. One cell's values scatter about the glass's. The melts were cooled under a load, which was chosen to bring six trial glasses near their measured densities. So fast a quench leaves more disorder than a real glass has, and the composition may really crystallise or unmix. VASP then calculated the cells in r²SCAN+rVV10 at one k-point, without spin. A cell counts as relaxed if no force is over 0.15 eV/Å. A learned potential proposes how the ions follow a strain or a field, and directions in which it slides are pinned. That can leave one cell's modulus a fifth too high. The moduli are Voigt's averages, an upper bound. Neighbours are counted within 0.4 Å of the sum of their covalent radii but not across four-membered rings, and their means are over the atoms. The mean bond length averages each kind of bond's median. The formation energy is from the elements' crystals and molecules, whose runs had their own cutoff and k-meshes, with no correction. The electrons' responses are plain r²SCAN's. The spectrum is of independent electrons on a finer mesh, with the empty bands raised by HSE06's shift. Tauc's line is fitted where α is 100,000 to 400,000 per cm. The index is at 1550 nm, from that spectrum alone. The index leaves out the defects' absorption, below the Tauc gap or under 0.25 eV in r²SCAN. A nearly gapless cell's index can be a fifth from the others'.", "check_against_measurements": {"summary": "Against measurements on chalcogenide films and glasses, this method's mean error, and its root-mean-square error in a change, were: density 3% low and 4% (32 cases, and 1 with no value); Young's modulus 14% low and 20% (32 cases); index 7% high and 11% (18 cases); dielectric constant κ 4% high and 24% (8 cases, and 2 with no value); Tauc gap 22% low and 29% (27 cases). Over amorphous materials of all sorts, they were 1% high and 2% for 50 bond lengths, and 1% high and 13% for 53 coordination numbers. Between like materials the Tauc gap did no better than predicting no change. There were too few cases to judge dielectric constant κ. No formation energy or thermal conductivity was compared.", "properties": {"density": {"bar": "met", "least_change_taken_as_resolved": "10%"}, "Young's modulus": {"bar": "missed, with an error in a change of 20%, against a bar of 13% and 44% for predicting no change", "least_change_taken_as_resolved": "22%"}, "refractive index": {"bar": "missed, with an error in a change of 11%, against a bar of 3.5% and 22% for predicting no change", "least_change_taken_as_resolved": "13%"}, "mean bond length": {"bar": "missed, with an error in a change of 2.7% among films, against a bar of 2% and 22% for predicting no change", "least_change_taken_as_resolved": "4%"}, "mean coordination number": {"bar": "missed, with an error in a change of 13% (15% among films), against a bar of 10% and 69% for predicting no change", "least_change_taken_as_resolved": "17%"}}, "failed": {"Tauc gap, between like materials": "an error in a change of 29%, against a bar of 9% and 24% for predicting no change"}}, "atoms_in_the_cell": {"Ag": 23, "Sb": 23, "Se": 27, "Te": 27}, "density_g_per_cm3": 6.199, "youngs_modulus_gpa": 27.838, "mean_coordination": 3.84, "mean_bond_length_angstrom": 2.8, "formation_energy_ev_per_atom": -0.08, "refractive_index": 4.585, "tauc_gap_ev": 1.022, "bulk_modulus_gpa": 25.73, "shear_modulus_gpa": 10.547, "hse06_gap_between_levels_at_gamma_ev": 0.729, "failures": ["It gave no response to a field. The electrons didn't reach self-consistency."], "structure_from_the_learned_potential": {"cubic_cell_side_angstrom": 14.106, "positions_angstrom": {"Ag": [[12.285, 1.743, 4.62], [12.134, 7.799, 6.304], [4.963, 6.02, 2.501], [0.63, 1.026, 1.485], [0.041, 0.592, 6.425], [6.816, 2.444, 13.966], [6.094, 4.377, 10.596], [2.097, 9.961, 6.675], [11.304, 4.215, 5.541], [11.14, 9.896, 8.572], [6.347, 3.871, 7.825], [5.942, 1.558, 5.977], [4.379, 9.057, 8.202], [5.537, 4.505, 4.957], [2.972, 0.992, 5.445], [9.658, 3.559, 0.811], [11.025, 5.371, 12.755], [0.757, 7.454, 13.965], [0.75, 7.987, 4.922], [9.586, 2.75, 3.723], [9.863, 8.946, 2.746], [7.847, 13.437, 6.584], [4.994, 6.364, 7.064]], "Sb": [[9.338, 5.823, 8.798], [12.186, 6.115, 2.619], [13.515, 11.755, 9.337], [3.388, 6.264, 10.447], [7.737, 10.352, 9.024], [8.669, 6.756, 4.407], [13.973, 1.217, 10.257], [1.273, 11.361, 3.738], [5.605, 10.891, 4.804], [4.024, 0.851, 9.4], [8.106, 0.678, 10.298], [11.065, 1.467, 13.158], [6.314, 8.626, 0.47], [11.725, 11.572, 5.504], [4.46, 1.624, 2.967], [13.849, 7.714, 9.533], [12.481, 11.932, 13.491], [13.85, 4.086, 8.056], [3.068, 2.362, 12.832], [8.57, 12.704, 2.801], [1.833, 4.507, 4.462], [2.684, 11.319, 0.268], [8.505, 11.482, 12.872]], "Se": [[6.782, 2.666, 3.422], [13.56, 10.313, 7.147], [6.57, 8.286, 11.986], [0.984, 6.419, 11.465], [0.696, 6.33, 2.746], [0.859, 2.098, 4.145], [0.805, 10.141, 10.723], [5.831, 1.87, 11.089], [6.615, 11.233, 0.511], [12.313, 7.004, 0.217], [9.637, 2.94, 10.822], [7.926, 1.65, 7.854], [10.45, 10.814, 0.62], [9.754, 7.26, 11.115], [5.767, 11.196, 7.453], [9.52, 12.03, 8.329], [4.821, 0.923, 0.538], [6.675, 6.307, 9.076], [6.297, 13.356, 4.143], [13.467, 5.528, 5.911], [13.448, 13.1, 4.279], [2.358, 2.734, 10.157], [3.382, 3.947, 2.313], [12.335, 14.06, 0.921], [12.219, 5.452, 9.491], [1.143, 13.612, 8.525], [2.37, 13.164, 2.105]], "Te": [[3.432, 7.343, 0.527], [3.642, 9.655, 2.34], [2.391, 7.331, 7.223], [11.94, 2.088, 7.531], [8.467, 0.08, 13.634], [9.002, 7.549, 0.601], [7.709, 5.346, 1.879], [11.933, 3.287, 2.229], [8.359, 4.275, 12.601], [8.658, 4.387, 5.927], [0.184, 10.176, 0.854], [13.17, 3.464, 12.322], [4.247, 8.948, 11.075], [11.771, 8.909, 11.09], [6.347, 12.204, 10.694], [3.085, 12.344, 5.784], [1.122, 14.013, 12.528], [3.44, 12.913, 11.322], [0.937, 3.525, 0.279], [8.588, 10.503, 4.601], [3.767, 3.269, 6.827], [12.415, 9.292, 3.913], [11.424, 13.818, 10.948], [9.497, 8.088, 7.103], [9.96, 0.127, 4.756], [4.386, 5.113, 12.864], [5.927, 7.42, 4.689]]}}, "structure_relaxed_by_dft": {"cubic_cell_side_angstrom": 14.275, "positions_angstrom": {"Ag": [[12.626, 2.225, 4.769], [12.174, 7.956, 6.372], [5.174, 6.112, 2.471], [0.636, 1.083, 1.537], [14.224, 0.551, 6.427], [7.139, 2.344, 0.294], [6.171, 4.372, 10.761], [2.167, 9.897, 6.784], [11.269, 4.482, 5.861], [11.275, 9.905, 8.474], [6.401, 3.981, 7.875], [6.379, 0.439, 6.176], [4.43, 9.062, 8.295], [5.843, 4.508, 4.83], [3.376, 0.75, 5.581], [9.882, 3.517, 0.828], [11.148, 5.373, 12.92], [0.702, 7.47, 0.217], [0.707, 8.072, 5.035], [9.881, 2.899, 3.78], [9.864, 9.14, 2.95], [9.116, 13.865, 6.964], [5.126, 6.45, 7.014]], "Sb": [[9.369, 5.901, 8.898], [12.359, 6.179, 2.789], [13.389, 12.078, 9.225], [3.25, 6.258, 10.766], [7.672, 10.472, 9.105], [8.825, 6.807, 4.441], [14.181, 1.297, 10.32], [1.158, 11.572, 3.785], [5.593, 10.93, 4.94], [4.192, 0.861, 9.54], [8.108, 0.638, 10.457], [11.252, 1.52, 13.288], [6.43, 8.646, 0.295], [11.926, 11.648, 5.595], [4.497, 1.747, 2.86], [13.976, 7.758, 9.864], [12.501, 12.109, 13.706], [14.116, 4.272, 7.966], [3.027, 2.412, 12.993], [8.462, 12.939, 2.893], [2.099, 4.356, 4.604], [2.692, 11.578, 0.337], [8.583, 11.53, 13.128]], "Se": [[6.923, 2.639, 3.031], [13.747, 10.367, 7.165], [6.643, 8.328, 11.983], [0.921, 6.645, 11.967], [0.644, 6.61, 2.679], [1.098, 1.982, 4.314], [0.194, 10.656, 11.029], [5.908, 1.855, 11.318], [6.551, 11.237, 0.491], [12.159, 7.155, 0.361], [9.685, 2.889, 10.955], [7.697, 1.644, 7.957], [10.47, 11.096, 0.833], [9.902, 7.188, 11.203], [5.696, 11.318, 7.575], [9.652, 12.047, 8.719], [4.727, 1.017, 0.382], [6.714, 6.306, 9.157], [6.017, 13.426, 4.017], [13.51, 5.715, 5.859], [13.514, 13.306, 4.311], [2.477, 2.729, 10.054], [3.439, 4.122, 2.301], [12.498, 0.037, 0.876], [12.498, 5.53, 9.546], [1.017, 13.818, 8.595], [2.301, 13.379, 2.185]], "Te": [[3.629, 7.608, 0.575], [3.613, 9.853, 2.396], [2.475, 7.288, 7.225], [12.174, 2.24, 7.581], [8.553, 0.001, 13.619], [9.281, 7.778, 0.648], [7.977, 5.491, 1.783], [12.186, 3.366, 2.258], [8.449, 4.159, 12.838], [8.62, 4.34, 5.814], [0.154, 10.381, 0.767], [13.313, 3.542, 12.557], [4.297, 8.949, 11.14], [11.821, 9.07, 11.112], [6.376, 12.244, 10.913], [2.954, 12.349, 5.9], [1.176, 0.024, 12.614], [3.476, 13.068, 11.392], [0.946, 3.593, 0.354], [8.594, 10.775, 4.732], [4.021, 3.244, 6.506], [12.511, 9.406, 3.954], [11.714, 14.06, 11.017], [9.513, 8.154, 7.171], [10.127, 0.215, 4.53], [4.484, 5.2, 13.037], [6.079, 7.533, 4.672]]}}, "run_times": ["melt and quench on the learned potential PET-MAD-S 1.6 (with VASP's single points, to correct its pressure), 6 runs (100 atoms): 4,697 to 5,477 s each on 4 vCPUs (AMD EPYC).", "r²SCAN+rVV10 relaxation in VASP, 6 runs (100 atoms): 557 to 2,729 s each on 16 vCPUs (AMD EPYC, Intel Xeon).", "r²SCAN response to a field in VASP, with no result, 3 runs: 128 to 5,590 s each on 16 vCPUs (AMD EPYC, Intel Xeon).", "r²SCAN+rVV10 elastic constants in VASP, 6 runs (100 atoms): 688 to 1,768 s each on 16 vCPUs (AMD EPYC).", "HSE06 levels in VASP, 4 runs (100 atoms): 186 to 381 s each on 16 vCPUs (AMD EPYC, Intel Xeon).", "r²SCAN optical spectrum in VASP, 4 runs (100 atoms): 557 to 901 s each on 16 vCPUs (AMD EPYC).", "r²SCAN response to a field in VASP (100 atoms): 3,643 s on 16 vCPUs (AMD EPYC).", "r²SCAN+rVV10 force constants in VASP (100 atoms): 842 s on 16 vCPUs (AMD EPYC)."]}